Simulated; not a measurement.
{"formula": "Ni3Pd2In8", "space_group": "Cmmm", "property": "orbital make-up of the electronic states", "method": {"name": "r²SCAN, with Löwdin's projections of the states", "program": "our DFT code", "known_error": "In our tests on 61 crystals, our DFT code and VASP agreed within 0.05 eV on a centre and 1 point on a share nine times in ten, but another choice of orbitals often changes a share by 10 to 60% of itself, and typically moves a centre by 0.1 eV, or by 0.3 for an early metal's d and 0.7 for a metal's p."}, "notes": ["Our DFT code projects the states on free atoms' orbitals, made orthogonal by Löwdin's method, and our own script averages over energy, so counts and shares are approximate.", "A shell's centre is the mean energy of the middle 80% of its filled states, over all its element's atoms, and its marks are the means around their 10% and 90% points. Its count includes its share of the bonds, so a formally empty shell has one too.", "Energies are from the Fermi level, and states are counted down to −12 eV, or −17 for In 5s and In 5p. A shell may have gaps between its marks, so its centre is a mean and needn't be a level. Weight in a distant band can pull a mark far out, and the centre too.", "Densities of states are of both spins, and are converged to about 5%, except beside narrow peaks and in dips. Those at the Fermi level are averaged over about 0.1 eV, so beside a steep edge they take in its tail.", "The rest of the states lies in shells that aren't named, such as most elements' outer s, or in no orbital, as between the atoms. Most metals' empty p shells aren't projected on, so their neighbours' counts and shares take in part of that weight.", "These states are calculated without spin–orbit coupling, which would split In 5p."], "structure": {"cell": {"a": 8.842, "b": 12.732, "c": 4.422}, "sites": [["Ni", "2a", 0, 0, 0], ["Ni", "4h", 0.2447, 0, 0.5], ["Pd", "4i", 0, 0.2497, 0], ["In", "4j", 0, 0.1238, 0.5], ["In", "4j", 0, 0.3817, 0.5], ["In", "8p", 0.2461, 0.3787, 0]], "relaxed_in": "r²SCAN", "starting_structure": "a calculated one from the Alexandria database"}, "values": {"filled_shells": {"Ni 3d": {"electrons_per_atom": 9.0, "centre_eV": -1.78, "lower_mark_eV": -2.9, "upper_mark_eV": -1.0}, "Pd 4d": {"electrons_per_atom": 9.3, "centre_eV": -3.6, "lower_mark_eV": -5.0, "upper_mark_eV": -2.2}, "In 5s": {"electrons_per_atom": 1.1, "centre_eV": -6.1, "lower_mark_eV": -9.0, "upper_mark_eV": -2.2}, "In 5p": {"electrons_per_atom": 2.1, "centre_eV": -3.56, "lower_mark_eV": -7.7, "upper_mark_eV": -0.7}}, "states_at_the_fermi_level_per_eV_per_atom": 0.43, "mean_states_per_eV_per_atom_in_ranges_from_the_fermi_level": {"−1.5 to 0 eV": 0.69, "−0.3 to 0 eV": 0.42, "0 to 0.3 eV": 0.39, "0 to 1.5 eV": 0.32}, "shares_at_the_fermi_level_percent": {"In 5p": 45, "Ni 3d": 32, "In 5s": 11, "Pd 4d": 6, "the rest": 6}, "states_at_the_fermi_level_per_eV_per_atom_of_its_element": {"Ni 3d": 0.59, "Pd 4d": 0.18, "In 5s": 0.075, "In 5p": 0.32}}, "ground_state": {"method": "r²SCAN", "program": "our DFT code", "energy_above_hull_meV_per_atom": 48, "magnetic_order": "none"}, "notes_on_the_results": {"notes": ["Within 1.5 eV of the Fermi level the density of states, per eV and atom and averaged over about 0.1 eV, is highest (1.90) at the lower end of that range. Within 1.5 eV of the Fermi level it is lowest (0.27) at +1.15 eV."]}, "run_times": {"this_property": ["Our DFT code, r²SCAN single point with density of states (13 atoms, 200 k-points, 1,215-point k-mesh for the density of states): 47 s on 16 vCPUs (Intel Xeon)."]}}